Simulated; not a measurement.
{"formula": "LaYIn4", "space_group": "F-43m", "property": "relaxed structure and formation energy", "method": {"name": "r²SCAN", "program": "dft", "known_error": "On alloys and other crystals with few anions or none in our tests, it missed measured formation enthalpies by 0.05 eV per atom and volumes by 1.5% on average. Its competing phases and elements may have used any of our builds. Put on one zero, their energies agreed within 0.13 meV per atom in nine of ten, but about one magnetic run in fifty ended in another state."}, "notes": ["A learned potential took the relaxation's first steps, and DFT finished it. No distortion of lower symmetry was looked for, except any that an order of spins or orbitals brings, so the crystal may be unstable against one.", "The hull is built from a list of measured and predicted phases of these elements, in the same method. Most of those were relaxed by a learned potential and then loosely by DFT, which in a few left the potential's cell as it was.", "In our tests the cohesive energies of 22 transition metals missed by 0.4 eV per atom on average, and a compound carries its elements' errors in proportion.", "The states at the Fermi level are averaged over about 0.1 eV.", "The formation energy is relative to double hcp La, hcp Y (ferromagnetic in r²SCAN, unlike the real metal; the moments lower that metal by about 40 meV per Y atom) and tetragonal In.", "Our list of phases has no other structure of this formula, so none was compared."], "structure": {"cell": {"a": 8.573}, "sites": [["La", "4a", 0, 0, 0], ["Y", "4c", 0.25, 0.25, 0.25], ["In", "16e", 0.6249, 0.6249, 0.6249]], "relaxed_in": "r²SCAN", "before_relaxation": {"source": "a calculated one from the Alexandria database", "space_group": "F-43m", "cell": {"a": 8.613}, "sites": [["La", "4a", 0, 0, 0], ["Y", "4c", 0.25, 0.25, 0.25], ["In", "16e", 0.6249, 0.6249, 0.6249]]}}, "values": {"formation_energy_eV_per_atom": -0.544, "energy_above_hull_meV_per_atom": 89, "cohesive_energy_eV_per_atom": 3.48, "band_gap_eV": 0.0, "states_at_fermi_level_per_eV_per_atom": 0.44, "unenhanced_sommerfeld_coefficient_mJ_per_K2_per_mol_of_atoms": 1.05, "density_g_per_cm3": 7.24, "volume_Å3_per_atom": 26.26, "magnetic_order": "none", "dimensions_of_bonding": 3, "is_polar": false, "nearest_neighbours_Å": {"In–In": 3.03, "La–In": 3.55, "Y–In": 3.55}, "neighbours": {"La": "12 In at 3.55 Å and 4 Y at 3.71 Å", "Y": "12 In at 3.55 Å and 4 La at 3.71 Å", "In": "6 In at 3.03 Å, 3 Y at 3.55 Å and 3 La at 3.55 Å [icosahedron]"}, "lowest_mixture_of_other_formulas": [{"formula": "Y3In5", "space_group": "Pnma", "share_of_atoms": 0.444, "formation_energy_eV_per_atom": -0.621, "structure_is_from": "the Materials Project"}, {"formula": "LaIn2", "space_group": "Imma", "share_of_atoms": 0.333, "formation_energy_eV_per_atom": -0.67, "structure_is_from": "the Materials Project"}, {"formula": "LaIn3", "space_group": "P6_3/mmc", "share_of_atoms": 0.222, "formation_energy_eV_per_atom": -0.598, "structure_is_by_analogy": true}], "energy_above_that_mixture_meV_per_atom": 89}, "notes_on_the_results": {"notes": ["No lower state came from starting with parallel or opposed spins."]}, "run_times": {"relaxation_and_ground_state": ["The learned potential PET-MAD, first guess at the structure, which DFT may not use (6 atoms): 17 s on 4 vCPUs (AMD EPYC).", "r²SCAN single point, 8 runs: from 5 s (6 atoms, 6×6×6 k-mesh, light settings) to 32 s (12 atoms, 108 k-points, spin-polarised, light settings) on 4 vCPUs (Intel Xeon), summing to 1.7 min.", "r²SCAN relaxation (6 atoms, 6×6×6 k-mesh, 4 steps): 19 s on 4 vCPUs (Intel Xeon).", "r²SCAN single point with band energies (6 atoms, 7×7×7 k-mesh, bands at 68 k-points): 14 s on 4 vCPUs (Intel Xeon).", "Together these used 10 vCPU-minutes."]}}